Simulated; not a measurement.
{"formula": "HgIn2Se4", "space_group": "I-4", "property": "large polarons", "method": {"name": "r²SCAN+rVV10, by Fröhlich's model and Feynman's solution of it, from the band masses, the Born charges and the vibrations at Γ, with the response to a field in r²SCAN", "program": "dft", "known_error": "In our tests on six simple semiconductors and halides, the electrons' coupling lay within 20% of the value that follows from measurements in five (listed by Devreese, arXiv:cond-mat/0004497) and was half of it in CuCl (whose measured phonon we took from memory), and holes, edges of d or f bands and compounds of Pb, Bi or Po weren't tested."}, "notes": ["Spin–orbit coupling is left out. Where an edge is made of the levels of Hg or In or Se, other than s levels, it can change that carrier's mass severalfold, and the other values change with the mass.", "Masses are in electron masses, at the polar phonons' energy from each band edge, and α is the Fröhlich coupling. The model leaves out short-range forces, which can trap a carrier whatever its α.", "The remaining notes are on the crystal's structure and ground state.", "Without spin–orbit coupling, a narrow gap in r²SCAN+rVV10 of a compound of Sb, Te, Hg or Tl can be too wide as well as too narrow.", "With spin–orbit coupling a gap in r²SCAN+rVV10 is usually too narrow, so it needn't be nearer the real one than the gap without."], "caution": "Some of these results are doubtful; see the notes after them.", "structure": {"cell": {"a": 5.877, "c": 11.575}, "sites": [["Hg", "2a", 0, 0, 0], ["In", "2b", 0, 0, 0.5], ["In", "2c", 0, 0.5, 0.25], ["Se", "8g", 0.2217, 0.2674, 0.639]], "relaxed_in": "r²SCAN+rVV10", "starting_structure": "a measured one from the Crystallography Open Database"}, "values": {"electron_frohlich_coupling": 0.476, "electron_polaron_binding_meV": 9.1, "electron_polaron_mass_m_e": 0.12, "hole_frohlich_coupling": 1.02, "hole_polaron_binding_meV": 20, "hole_polaron_mass_m_e": 0.64, "mean_longitudinal_polar_phonon_meV": 19}, "ground_state": {"method": "r²SCAN+rVV10", "program": "dft", "energy_above_hull_meV_per_atom": 0, "magnetic_order": "none"}, "notes_on_the_results": {"notes": ["ε∞ is 7.70 and ε₀ is 12.6, and 1/ε∞ − 1/ε₀, as a mean over directions, is 0.0507. The longitudinal polar modes that screen most lie between 6 and 28 meV. One mean stands for them only roughly.", "Electrons, at Γ: the conductivity mass is 0.11, and α uses ⟨√m⟩² = 0.11. Summed over the polar modes, α is 0.48, and with a mean phonon of 19 meV the length √(ħ/2mω) is 42.2 Å. The polaron is bound by 9.1 meV, and its mass is 0.12.", "Holes, at Γ: the conductivity mass is 0.52, and α uses ⟨√m⟩² = 0.52, over 2 bands. Summed over the polar modes, α is 1.02, and with a mean phonon of 19 meV the length √(ħ/2mω) is 19.7 Å. The polaron is bound by 19.6 meV, and its mass is 0.64. With the band's anisotropy, the coupling is taken to add to the polaron's mass as α = 1.13 would in a round band. By direction and band, the masses run from about 0.098 to 2.7 or more, so one mass stands for them only roughly.", "With so narrow a calculated gap, ε∞ and a light band's mass can be far off, and the polarons' values with them."]}, "run_times": {"this_property": ["r²SCAN+rVV10 finite-difference Γ-point phonons with their ground state (7 atoms, 128 k-points): 50 s on 16 vCPUs (AMD EPYC).", "r²SCAN DFPT permittivity and Born charges with their ground state (7 atoms, 128 k-points, 432-point k-mesh for the density and further k-points of its own for the field's response): 1.8 min on 16 vCPUs (AMD EPYC).", "r²SCAN+rVV10 single point with band energies (7 atoms, 128 k-points, bands at 49 k-points): 18 s on 4 vCPUs (AMD EPYC).", "Together these used 43 vCPU-minutes."]}}